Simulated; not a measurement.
{"formula": "AgIr(SO4)2", "space_group": "C2/m", "property": "orbital make-up of the electronic states", "method": {"name": "r²SCAN, with Löwdin's projections of the states", "program": "our DFT code", "known_error": "In our tests on 61 crystals, our DFT code and VASP agreed within 0.05 eV on a centre and 1 point on a share nine times in ten, but another choice of orbitals often changes a share by 10 to 60% of itself, and typically moves a centre by 0.1 eV, or by 0.3 for an early metal's d and 0.7 for a metal's p."}, "notes": ["Our DFT code projects the states on free atoms' orbitals, made orthogonal by Löwdin's method, and our own script averages over energy, so counts and shares are approximate.", "A shell's centre is the mean energy of the middle 80% of its filled states, over all its element's atoms, and its marks are the means around their 10% and 90% points. Its count includes its share of the bonds, so a formally empty shell has one too.", "What a shell has below the lowest energy that is counted, as in the 2s bands of N, O and F, is left out, so its count can be short.", "Energies are from the valence-band top, and states are counted down to −12 eV. A shell may have gaps between its marks, so its centre is a mean and needn't be a level. Weight in a distant band can pull a mark far out, and the centre too.", "The shares of the highest filled and the lowest empty state are means over any states that are degenerate with them. Those within 0.3 eV can differ, since a flatter band nearby can outweigh that state.", "The rest of the states lies in shells that aren't named, such as most elements' outer s, or in no orbital, as between the atoms. Most metals' empty p shells aren't projected on, so their neighbours' counts and shares take in part of that weight.", "These states are calculated without spin–orbit coupling, which would split Ir 5d.", "The remaining notes are on the crystal's structure and ground state.", "r²SCAN puts Cu's and Ag's filled d levels too high, so such a compound's gap is typically 0.8 to 1.5 eV too narrow, and can close."], "values": {"filled_shells": {"Ag 4d": {"electrons_per_atom": 9.9, "centre_eV": -1.53, "lower_mark_eV": -2.8, "upper_mark_eV": -1.0}, "Ir 5d": {"electrons_per_atom": 7.1, "centre_eV": -2.23, "lower_mark_eV": -7.9, "upper_mark_eV": -0.3}, "S 3p": {"electrons_per_atom": 1.2, "centre_eV": -8.21, "lower_mark_eV": -9.6, "upper_mark_eV": -4.3}, "O 2p": {"electrons_per_atom": 4.8, "centre_eV": -5.14, "lower_mark_eV": -9.3, "upper_mark_eV": -2.3}}, "shares_within_0.3_eV_of_the_valence_band_top_percent": {"Ir 5d": 59, "O 2p": 34, "Ag 4d": 4, "the rest": 2}, "shares_within_0.3_eV_of_the_conduction_band_bottom_percent": {"Ir 5d": 60, "O 2p": 18, "S 3p": 5, "the rest": 16}, "shares_of_the_highest_filled_state_percent": {"Ir 5d": 53, "O 2p": 34, "Ag 4d": 9, "the rest": 3}, "shares_of_the_lowest_empty_state_percent": {"Ir 5d": 62, "O 2p": 17, "S 3p": 6, "the rest": 15}}, "structure": {"cell": {"a": 7.971, "b": 5.164, "c": 7.334, "beta": 93.21}, "sites": [["Ag", "2a", 0, 0, 0], ["Ir", "2c", 0, 0, 0.5], ["S", "4i", 0.3666, 0, 0.7143], ["O", "4i", 0.2544, 0, 0.5464], ["O", "4i", 0.2884, 0, 0.8865], ["O", "8j", 0.0209, 0.2643, 0.2932]], "relaxed_in": "r²SCAN", "starting_structure": "a calculated one, made by putting other elements into a structure from the Materials Project or the Crystallography Open Database and relaxing it with the learned potential PET-OMat"}, "ground_state": {"method": "r²SCAN", "program": "our DFT code", "energy_above_hull_meV_per_atom": 0, "magnetic_order": "none"}, "run_times": {"this_property": ["Our DFT code, r²SCAN single point with density of states (12 atoms, 144 k-points, 1,352-point k-mesh for the density of states): 17 s on 16 vCPUs (AMD EPYC)."]}}